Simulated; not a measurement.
{"formula": "NiIr2", "space_group": "Immm", "property": "phonon spectrum", "method": {"name": "harmonic phonons by finite displacements in r²SCAN", "program": "The DFT code for the forces and phonopy 4.13 for the interpolation, with our own scripts for the force constants and sums", "known_error": "In our tests on crystals that r²SCAN makes metals without moments, the entropy at 298 K was typically 2% from the measured one and at worst 13% too low (13 crystals), the highest optical frequency at Γ, without any longitudinal shift, typically 4% and at worst 14% (14), and the zone's boundary wasn't tested."}, "notes": ["The force constants are from frozen waves at 18 distinct wavevectors, on a superlattice that is at least 10 Å across.", "The electrons are smeared by 0.15 eV, which weakens any anomaly that comes from the Fermi surface.", "The sums over the modes are given whether or not the crystal survives to each temperature, and leave out anharmonicity, thermal expansion and the electrons' part.", "The k-points can move a metal's low modes far: in our tests a denser mesh raised one by half in one metal, and made a large imaginary one real in another.", "An instability that the Fermi surface causes between the calculated wavevectors could be missed, as could a weak one to a uniform strain.", "The Debye temperature is that of a Debye spectrum with the same mean frequency, and can lie far from the usual one, which rests on the sound waves.", "The dispersion's lines are in the reciprocal axes of the conventional cell, and run from Γ up to the wave that doubles the primitive cell. A point with * is interpolated, which is least sure for the lowest branches, and can make a real mode imaginary.", "Wavevectors q are in the reciprocal axes of the conventional cell.", "The values leave out spin–orbit coupling."], "structure": {"cell": {"a": 2.703, "b": 3.687, "c": 7.849}, "sites": [["Ni", "2a", 0, 0, 0], ["Ir", "4i", 0, 0, 0.3348]], "relaxed_in": "r²SCAN", "starting_structure": "a calculated one, made by putting other elements into a structure from the Materials Project or the Crystallography Open Database and relaxing it with the learned potential PET-OMat"}, "values": {"has_imaginary_modes": false, "highest_frequency_cm-1": 243, "optical_frequencies_at_gamma_cm-1": [148, 155, 166, 184, 215, 218], "frequencies_at_zone_boundary_cm-1": {"q = (0, 0, 1)": [80, 97, 143, 155, 159, 165, 166, 219, 242], "q = (0, 1/2, 1/2)": [100, 113, 121, 129, 153, 172, 180, 229, 243], "q = (1/2, 1/2, 0)": [113, 117, 133, 161, 176, 182, 203, 208, 237], "q = (1/2, 0, 1/2)": [124, 136, 143, 148, 185, 194, 210, 217, 230]}, "dispersion_cm-1": {"(ζ, 0, 0)": {"ζ = 0": [0, 0, 0, 148, 155, 166, 184, 215, 218], "ζ = 1/4*": [75, 91, 135, 155, 169, 172, 196, 218, 227], "ζ = 1/2": [123, 135, 139, 144, 171, 199, 215, 217, 223], "ζ = 3/4*": [117, 118, 124, 149, 154, 183, 211, 217, 223], "ζ = 1": [80, 97, 143, 155, 159, 165, 166, 219, 242]}, "(0, ζ, 0)": {"ζ = 0": [0, 0, 0, 148, 155, 166, 184, 215, 218], "ζ = 1/4*": [65, 66, 100, 144, 163, 165, 177, 224, 235], "ζ = 1/2": [109, 112, 119, 120, 146, 150, 196, 230, 237], "ζ = 3/4*": [87, 104, 117, 128, 149, 154, 197, 222, 238], "ζ = 1": [80, 97, 143, 155, 159, 165, 166, 219, 242]}, "(0, 0, ζ)": {"ζ = 0": [0, 0, 0, 148, 155, 166, 184, 215, 218], "ζ = 1/4*": [29, 36, 59, 149, 156, 162, 181, 220, 222], "ζ = 1/2": [53, 64, 107, 147, 155, 161, 178, 225, 232], "ζ = 3/4*": [72, 86, 143, 144, 154, 165, 172, 223, 240], "ζ = 1": [80, 97, 143, 155, 159, 165, 166, 219, 242]}}, "density_of_states": {"bin_width_cm-1": 20, "percent_of_modes": [0, 0, 1, 2, 5, 10, 13, 17, 15, 10, 9, 18, 0]}, "mean_frequency_cm-1": 164, "mean_frequency_by_element_cm-1": {"Ni": 200, "Ir": 146}, "debye_temperature_of_the_mean_frequency_K": 314, "widest_gap_cm-1": 0, "zero_point_energy_meV_per_atom": 30.5, "vibrational_free_energy_meV_per_atom": {"50 K": 30, "100 K": 27, "200 K": 9, "298 K": -20, "600 K": -151, "1000 K": -385}, "vibrational_entropy_J_per_K_mol_atoms": {"50 K": 2.3, "100 K": 10.0, "200 K": 23.5, "298 K": 32.7, "600 K": 49.6, "1000 K": 62.2}, "isochoric_heat_capacity_J_per_K_mol_atoms": {"50 K": 6.2, "100 K": 16.0, "200 K": 22.1, "298 K": 23.6, "600 K": 24.6, "1000 K": 24.8}, "isochoric_specific_heat_at_298_K_J_per_g_K": 0.16, "mean_on_site_force_constant_N_per_m": {"Ni": 143, "Ir": 258}, "rms_displacement_along_one_axis_at_298_K_Å": {"Ni": 0.064, "Ir": 0.051}, "rms_displacement_along_one_axis_at_0_K_Å": {"Ni": 0.039, "Ir": 0.026}, "rms_displacement_by_axis_at_298_K_Å": {"Ni": {"a": 0.071, "b": 0.059, "c": 0.06}, "Ir": {"a": 0.05, "b": 0.051, "c": 0.05}}}, "ground_state": {"method": "r²SCAN", "program": "dft", "energy_above_hull_meV_per_atom": 7, "magnetic_order": "none"}, "notes_on_the_results": {"notes": ["The zone's boundary is listed only where a wave doubles the cell. The softest mode there has 100% of its kinetic energy on Ir, and moves the atoms mostly along a. Ir moves furthest.", "The spectrum has no gap wider than 6 cm⁻¹."]}, "run_times": {"this_property": ["r²SCAN single point (3 atoms, 4,096 k-points): 27 s on 4 vCPUs (Intel Xeon).", "r²SCAN single point, 59 runs: from 11 s (3 atoms, 4,096 k-points) to 2.9 min (12 atoms, 1,024 k-points) on 16 vCPUs, summing to 78 min.", "phonopy, phonon spectrum and thermal properties from given force constants (3 atoms): 2 s on 4 vCPUs (AMD EPYC).", "phonopy, phonon density of states from given force constants (3 atoms): 2 s on 4 vCPUs (AMD EPYC).", "phonopy, phonon dispersion from given force constants (3 atoms): 1 s on 4 vCPUs (AMD EPYC).", "Together these used 21 vCPU-hours."]}}